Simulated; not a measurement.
{"formula": "CaSO4", "space_group": "Pmn2_1", "property": "elastic stiffness", "method": {"name": "r²SCAN, from the stresses under strains of about 1% with the atoms relaxed, at 0 K", "program": "dft", "known_error": "In our tests of r²SCAN on semiconductors and insulators without moments, the bulk modulus was typically 6% from the measured one (167 crystals), and the shear modulus 4%, mostly too high (57)."}, "notes": ["The constants are the independent ones, in Voigt's notation, with x along a and y in the plane of a and b.", "The first three moduli are a polycrystal's, as Hill's means of Reuss's and Voigt's bounds, and they give the sound speeds and the Debye temperature. The hydrostatic bulk modulus is a single crystal's, in the limit of zero pressure. The minimum conductivity is Cahill's estimate of what vibrations alone would carry in the same solid fully disordered, at high temperature, and isn't the crystal's.", "An elastically stable crystal can still have unstable vibrations.", "The remaining notes are on the crystal's structure and ground state.", "The gap in r²SCAN is typically 20 to 30% too narrow, by our tests."], "structure": {"cell": {"a": 6.894, "b": 4.741, "c": 4.696}, "sites": [["Ca", "2a", 0, 0.1476, 0], ["S", "2a", 0, 0.6612, 0.5044], ["O", "2a", 0, 0.3568, 0.4405], ["O", "2a", 0, 0.6868, 0.8191], ["O", "4b", 0.1722, 0.8024, 0.3809]], "relaxed_in": "r²SCAN", "starting_structure": "a calculated one from the Open Quantum Materials Database"}, "values": {"bulk_modulus_GPa": 60.9, "shear_modulus_GPa": 28.0, "young_modulus_GPa": 72.9, "poisson_ratio": 0.3, "elastically_stable": true, "elastic_constants_GPa": {"C11": 149, "C12": 35.2, "C13": 46.1, "C22": 100, "C23": 32.2, "C33": 87.0, "C44": 34.1, "C55": 20.2, "C66": 19.3}, "density_g_per_cm3": 2.95, "hydrostatic_bulk_modulus_GPa": 59.1, "bulk_modulus_bounds_GPa": [59.1, 62.6], "shear_modulus_bounds_GPa": [26.5, 29.6], "universal_anisotropy_index": 0.65, "bulk_over_shear_modulus": 2.17, "young_moduli_along_x_y_z_GPa": [121, 85.9, 67.8], "linear_compressibilities_along_x_y_z_per_TPa": [2.82, 6.53, 7.58], "longitudinal_sound_speed_km_per_s": 5.78, "transverse_sound_speed_km_per_s": 3.09, "mean_sound_speed_km_per_s": 3.45, "debye_temperature_K": 439, "minimum_lattice_thermal_conductivity_W_per_m_K": 1.2}, "measured": ["Measured on CaSO4 (anhydrite, Cmcm): Poisson's ratio 0.27 (isotropic polycrystalline average).", "Measured on CaSO4 (anhydrite, Cmcm): Poisson's ratio 0.28 (isotropic polycrystalline average).", "Measured on CaSO4 (anhydrite, Cmcm): Young's modulus 87 GPa.", "Measured on CaSO4 (anhydrite, Cmcm): Young's modulus 79 GPa.", "Measured on CaSO4 (anhydrite, Cmcm): bulk modulus 54 GPa.", "Measured on CaSO4 (anhydrite, Cmcm): bulk modulus 54.38 GPa (298 K).", "Measured on CaSO4 (CaSO4 II (anhydrite), Cmcm): density 2.96 g/cm³.", "Measured on CaSO4 (anhydrite, Cmcm): density 2.98 g/cm³ (from specific gravity).", "Measured on CaSO4 (Cmcm): density 2.96 g/cm³ (anhydrous).", "Measured on CaSO4 (anhydrite, Cmcm): longitudinal speed of sound 5640 m/s.", "Measured on CaSO4 (anhydrite, Cmcm): longitudinal speed of sound 6.15 km/s.", "Measured on CaSO4 (anhydrite, Cmcm): longitudinal speed of sound 5.64 km/s.", "Measured on CaSO4 (anhydrite, Cmcm): shear modulus 34 GPa.", "Measured on CaSO4 (anhydrite, Cmcm): shear modulus 29.1 GPa (isotropic polycrystal average).", "Measured on CaSO4 (anhydrite): shear modulus 29.3 GPa (single crystal, 298 K, isotropic aggregate value).", "Measured on CaSO4 (anhydrite, Cmcm): transverse speed of sound 3.13 km/s (isotropic polycrystalline average).", "Measured on CaSO4 (anhydrite, Cmcm): transverse speed of sound 3.13 km/s (isotropic polycrystal average).", "Measured on CaSO4 (anhydrite, Cmcm): transverse speed of sound 3.13 km/s."], "ground_state": {"method": "r²SCAN", "program": "dft", "energy_above_hull_meV_per_atom": 31, "magnetic_order": "none"}, "notes_on_the_results": {"notes": ["The remaining notes are on the crystal's structure and ground state.", "The crystal lies 31 meV per atom above another structure of this formula, a measured one (COD 9017811) in space group Cmcm."]}, "run_times": {"this_property": ["r²SCAN relaxation in a fixed cell for the elastic constants, 6 runs (12 atoms, 120 k-points): from 12 s (6 steps) to 26 s (5 steps) on 16 vCPUs (Intel Xeon), summing to 1.7 min.", "r²SCAN relaxation in a fixed cell for the elastic constants (12 atoms, 120 k-points, 1 step): 18 s on 4 vCPUs (Intel Xeon).", "Together these used 29 vCPU-minutes."]}}